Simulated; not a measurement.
{"formula": "CaPdP2O7", "space_group": "Imma", "property": "surface energy and band edges", "of": {"face": "(0 1 0)", "termination": "half a plane of Ca, with O at 0.74 Å beneath it as cut"}, "method": {"name": "r²SCAN on a slab", "program": "dft"}, "notes": ["The cut leaves half of one plane on each side, and a face that ends in a whole plane can have very different values.", "The cut breaks 14.1 Ca–O (2.28 to 2.46 Å) bonds per nm², for the two new faces together.", "The slab is bare and stoichiometric. A learned potential (PET-OMat) chose its cut and starting positions, from which r²SCAN relaxed it."], "caution": "Some of these results are doubtful; see the notes after them.", "values": {"surface_energy_J_per_m2": null, "ionisation_energy_eV": null, "electron_affinity_eV": null}, "structure": {"cell": {"a": 5.873, "b": 12.963, "c": 7.26}, "sites": [["Ca", "4a", 0, 0, 0], ["Pd", "4c", 0.25, 0.25, 0.25], ["P", "8h", 0, 0.1398, 0.5616], ["O", "4e", 0, 0.25, 0.6632], ["O", "8h", 0, 0.0574, 0.7031], ["O", "16j", 0.2192, 0.1374, 0.4434]], "relaxed_in": "r²SCAN", "starting_structure": "a calculated one from the Materials Cloud three-dimensional crystals database, as copied in the data set Massive Atomic Diversity", "slab": {"atoms": 44, "thickness_A": 13.0, "surface_cell": {"a": 5.87, "b": 7.26, "gamma": 90.0}}}, "ground_state": {"method": "r²SCAN", "program": "dft", "energy_above_hull_meV_per_atom": 0, "magnetic_order": "none"}, "notes_on_the_results": {"notes": ["More than 3.5 Å below the face, neighbouring atoms move 0.5 Å against each other as the slab relaxes, so it may no longer be a piece of this crystal. So its figures are unreliable, and none is given as a value.", "The remaining notes are on the crystal's structure and ground state.", "In our tests on compounds of Rh, Ir, Pd, Pt or Au with oxygen or a halogen, so narrow a gap in r²SCAN was typically 45 to 65% narrower than HSE06's, which may itself be too wide."], "on_the_method": {"known_error": "None applies, since it gives no value."}}, "run_times": {"this_property": ["The learned potential PET-OMat, first guess at the structure, which DFT may not use (22 atoms): 9 s on 4 vCPUs (Intel Xeon).", "The learned potential PET-OMat, screening and relaxations of candidate slabs, 3 runs (at most 128 atoms): from 3.1 min (1 face) to 8.4 min (12 faces) on 16 vCPUs (Intel Xeon), summing to 16 min.", "r²SCAN relaxation in a fixed cell, 6 runs (cell with vacuum): from 63 s (44 atoms, 16 k-points, 9 steps) to 3.8 min (110 atoms, 21 k-points, 7 steps) on 16 vCPUs (AMD EPYC), summing to 11 min.", "r²SCAN single point, 10 runs: from 34 s (44 atoms, 20 k-points, cell with vacuum) to 4.3 min (110 atoms, 50 k-points, cell with vacuum) on 16 vCPUs (AMD EPYC), summing to 18 min.", "r²SCAN single point, 2 runs (22 atoms): 31 s (150 k-points) and 35 s (120 k-points) on 4 vCPUs (AMD EPYC).", "r²SCAN single point with band energies (110 atoms, 50 k-points, bands at 18 k-points, cell with vacuum): 7.0 min on 16 vCPUs (AMD EPYC).", "r²SCAN single point with band energies (22 atoms, 75 k-points, bands at 1 k-point): 14 s on 4 vCPUs (AMD EPYC).", "HSE06 single point with band energies (22 atoms, 75 k-points, bands at 2 k-points): 42 s on 16 vCPUs (AMD EPYC).", "HSE06 single point, unfinished (66 atoms, 8 k-points, cell with vacuum): 6.3 h on 16 vCPUs (AMD EPYC).", "Together these used 114 vCPU-hours.", "These runs were for 4 cuts of its faces together."]}}